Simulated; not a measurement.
{"material": "HfO2, as a (001) film at +1% biaxial strain", "series": ["Fluorite oxides, in a cell of 32 formula units, as a (001) film at +1% strain: the host changes", "HfO2, in a cell of 32 formula units, as a (001) film: the strain changes", "HfO2, in a cell of 32 formula units, as a film at +1% strain: the film's plane changes"], "method": "Plane-wave PAW DFT in our DFT code, with static nuclei, in a neutral periodic cell of 32 formula units, Hf32O64. Structures were searched with the learned potential PET-MAD, which also proposed the steps, and relaxed on r²SCAN+rVV10's forces at the k-point (¼, ¼, ¼). Values in r²SCAN, PBEsol and LDA are each relaxed again in that functional, on its own lattice, and HSE06's are single points on the r²SCAN+rVV10 structures. Energies, gaps and charges are taken on four k-points that include Γ, after a search for lower electronic states, which also tries spin in the main method, and in the others if the gap is narrow. A gap is between the last filled and the first empty level there, a defect's included. The smooth cutoff is centred at 570 eV, or 510 eV in HSE06. The film is a bulk cell with no surfaces, whose plane is held at this strain from the same composition's stress-free polar phase (positive is tensile). It can stretch and shear out of that plane. The polar phase's long axis is a, its polar and spacer layers alternate along b, and its polar axis is c. Space groups are those of the pure oxides. The starting state was tested for a plateau by relaxing its atoms further, towards 0.001 eV/Å, and then its cell if they moved, and any fall of over 0.5 meV per formula unit was kept. The reversed states and any minimum on a route weren't tested so. The RPA (with screening to 400 eV) is a single point on r²SCAN's orbitals, with the r²SCAN+rVV10 structures folded back to their small cells (4×4×4 k-points for 12 atoms). Coordinations are Hoppe's effective ones, with their weighted bond lengths. Uniform reversal is a climbing elastic band on which the rows of anions along c are held in step, as is the ions' net shift along a and b. The atoms are otherwise free. A barrier is its top over the starting state. That top wasn't tested for a second unstable direction, so a lower way may lie beside it. The polarisation is half the charge that a reversal moves along c, by Berry phases. Those phases, and the images' and the reversed state's energies, are at (¼, ¼, ¼). The steepest slope is the field along c at which the band's own path would run downhill throughout. Nothing is relaxed in a field, so it only estimates the intrinsic coercive field. Real films switch by nuclei and moving walls, at lower fields. The free path holds no atoms, and its barrier depends on the cell's size. It was searched with PET-MAD, on which its way between the saddles rests. The other methods have only the saddle that is highest in the main one.", "known_errors": ["The checks against measurements give mean differences, for r²SCAN+rVV10 unless another method is named. Our marks were set beforehand. A value's is in brackets, and changes between compositions or stresses have to be within 50% of their size, with 80% going the right way.", "The polarisation by the tetragonal route, against spontaneous ones inferred from Y-doped HfO2 films: 12% off on 3 values (mark 20%). This met our marks.", "That polarisation, against √3 times the remanent one of (111) HfO2 films with Ce, Y or Zr: 2.1 times as large on 5 values (mark 20%); the changes are 46% off; 2 of 2 go the right way. This missed our marks. A remanent value counts only the part of a film that is polar and switches.", "The steepest slope of a uniform reversal's energy against its polarisation, on the route where it's least, against the coercive fields along c of (111) HfO2 films with Ce, Y or Zr: 7.7 times as large on 5 values (mark 50%). This missed our marks. Films switch by nuclei and moving walls.", "Barriers have no measured values. Other dopants weren't checked, nor the effects of vacancies or strain.", "VASP's r²SCAN+rVV10 differs by 4% on 22 barriers (of 74 meV per formula unit on average).", "In undoped crystals, on 24 barriers (of 106 meV per formula unit on average), the differences from the RPA are 5% for r²SCAN+rVV10, 7% for r²SCAN, 5% for PBEsol, 9% for LDA and 12% for HSE06.", "The free path is searched twice, the second time harder, and the lower sound one is kept. ", "Our DFT code warns that the Berry phases' mesh is coarse, but 2×2×4 k-points changed 15 polarisations by 0.3% at most.", "Another quasi-random arrangement of the dopants changed 48 uniform barriers by 11% on average, and 37 meV per formula unit at most."], "doubts": ["Some of these results are doubtful; see the notes after them."], "starting_state": {"r²SCAN+rVV10": {"a_b_c_A": [5.283, 5.069, 5.014], "volume_per_cation_site_A3": 33.57, "by_element": {"Hf": {"coordination": 6.8, "bond_A": 2.139, "bader_charge_e": 2.73}, "O": {"coordination": 3.4, "bond_A": 2.138, "bader_charge_e": -1.37}}, "mean_anion_shifts_from_fluorite_A": {"tetragonal_along_a": 0.361, "polar_along_c": 0.277, "antipolar_along_c": 0.278}, "mean_stress_in_the_plane_GPa": 4.8}, "gap_eV": {"r²SCAN+rVV10": 4.97, "HSE06": 6.13}}, "uniform_reversal": {"by the tetragonal structure": {"motion": "The threefold oxygens go back through their fluorite sites, and the same layers end polar.", "barrier_meV_per_formula_unit": {"r²SCAN+rVV10": 87.0, "r²SCAN": 85.0, "PBEsol": 82.4, "LDA": 84.5, "HSE06": 83.3, "RPA@r²SCAN": 90.0}, "polarisation_uC_per_cm2": {"r²SCAN+rVV10": 50.5, "r²SCAN": 48.4, "PBEsol": 51.1, "LDA": 53.9}, "steepest_slope_as_a_field_there_and_back_MV_per_cm": {"r²SCAN+rVV10": [18.3, 18.1], "r²SCAN": [18.0, 17.7], "PBEsol": [17.2, 17.0], "LDA": [18.3, 18.2]}, "reversed_state's_energy_meV_per_formula_unit": {"r²SCAN+rVV10": 0.0, "r²SCAN": 0.0, "PBEsol": 0.0, "LDA": 0.0}, "r²SCAN+rVV10": {"tetragonal_minimum": "yes", "anions'_mean_travel_against_the_cations_A": 0.554, "effective_charge_of_an_anion_over_that_travel_e": -1.91, "images": {"charge_switched_uC_per_cm2": [0.0, 6.8, 13.6, 20.7, 29.0, 39.2, 50.3, 61.7, 72.0, 80.1, 87.3, 94.2, 101.0], "energy_meV_per_formula_unit": [0.0, 9.5, 32.0, 58.7, 79.0, 87.0, 86.4, 87.0, 79.2, 59.1, 32.5, 9.6, 0.0], "largest_force_left_eV_per_A": 0.03}}, "top": {"r²SCAN+rVV10": {"a_b_c_A": [5.283, 5.069, 5.03], "volume_per_cation_site_A3": 33.68, "by_element": {"Hf": {"coordination": 6.1, "bond_A": 2.125, "bader_charge_e": 2.74}, "O": {"coordination": 3.1, "bond_A": 2.125, "bader_charge_e": -1.37}}, "mean_anion_shifts_from_fluorite_A": {"tetragonal_along_a": 0.31, "polar_along_c": -0.056, "antipolar_along_c": -0.043}, "mean_stress_in_the_plane_GPa": 4.2}, "gap_eV": {"r²SCAN+rVV10": 5.28, "HSE06": 6.43}}}, "with the layers changing roles": {"motion": "The spacer layers turn polar as the polar ones turn into spacers. Halfway is the Pbcn structure, or the tetragonal one where the antipolar shift vanishes.", "barrier_meV_per_formula_unit": {"r²SCAN+rVV10": 88.6, "r²SCAN": 85.0, "PBEsol": 82.4, "LDA": 84.5, "HSE06": 85.3, "RPA@r²SCAN": 93.4}, "polarisation_uC_per_cm2": {"r²SCAN+rVV10": 50.5, "r²SCAN": 48.4, "PBEsol": 51.1, "LDA": 53.9}, "steepest_slope_as_a_field_there_and_back_MV_per_cm": {"r²SCAN": [18.3, 17.8], "PBEsol": [18.2, 17.6], "LDA": [18.5, 18.2]}, "reversed_state's_energy_meV_per_formula_unit": {"r²SCAN+rVV10": 0.0, "r²SCAN": 0.0, "PBEsol": 0.0, "LDA": 0.0}, "no_field": "In r²SCAN+rVV10 the band takes another way, or is too irregular for one.", "antipolar_shift_near_halfway_A": {"r²SCAN+rVV10": 0.04, "r²SCAN": 0.03, "PBEsol": 0.02, "LDA": 0.01}, "r²SCAN+rVV10": {"anions'_mean_travel_against_the_cations_A": 0.554, "effective_charge_of_an_anion_over_that_travel_e": -1.91, "images": {"charge_switched_uC_per_cm2": [0.0, 7.5, 14.3, 21.9, 28.7, 33.1, 31.0, 57.4, 71.2, 79.5, 86.9, 93.6, 101.0], "energy_meV_per_formula_unit": [0.0, 11.0, 34.2, 61.8, 79.7, 85.8, 88.6, 87.0, 80.3, 61.1, 34.0, 11.0, 0.0], "largest_force_left_eV_per_A": 0.03}}, "top": {"r²SCAN+rVV10": {"a_b_c_A": [5.283, 5.069, 5.033], "volume_per_cation_site_A3": 33.7, "by_element": {"Hf": {"coordination": 6.1, "bond_A": 2.122, "bader_charge_e": 2.73}, "O": {"coordination": 3.0, "bond_A": 2.122, "bader_charge_e": -1.37}}, "mean_anion_shifts_from_fluorite_A": {"tetragonal_along_a": 0.315, "polar_along_c": 0.098, "antipolar_along_c": 0.022}, "mean_stress_in_the_plane_GPa": 4.2}, "gap_eV": {"r²SCAN+rVV10": 5.27, "HSE06": 6.42}}}, "across the cation planes": {"motion": "The threefold oxygens go on through a plane of cations, by the Pbcm structure. That moves charge the opposite way to the other two routes.", "barrier_meV_per_formula_unit": {"r²SCAN+rVV10": 169.6, "r²SCAN": 186.9, "PBEsol": 171.7, "LDA": 163.5, "HSE06": 205.0, "RPA@r²SCAN": 177.9}, "polarisation_uC_per_cm2": {"r²SCAN+rVV10": 69.2, "r²SCAN": 70.6, "PBEsol": 68.7, "LDA": 67.9}, "steepest_slope_as_a_field_there_and_back_MV_per_cm": {"r²SCAN+rVV10": [17.2, 17.3], "r²SCAN": [18.3, 18.3], "PBEsol": [17.6, 17.6], "LDA": [17.7, 17.6]}, "reversed_state's_energy_meV_per_formula_unit": {"r²SCAN+rVV10": 0.0, "r²SCAN": 0.0, "PBEsol": 0.0, "LDA": 0.0}, "r²SCAN+rVV10": {"anions'_mean_travel_against_the_cations_A": 0.699, "effective_charge_of_an_anion_over_that_travel_e": -2.07, "images": {"charge_switched_uC_per_cm2": [0.0, 7.8, 18.2, 32.6, 50.4, 69.1, 88.0, 105.8, 120.1, 130.5, 138.4], "energy_meV_per_formula_unit": [0.0, 9.9, 41.7, 93.3, 147.1, 169.4, 146.9, 93.0, 41.3, 9.7, 0.0], "largest_force_left_eV_per_A": 0.05}}, "top": {"r²SCAN+rVV10": {"a_b_c_A": [5.283, 5.069, 4.857], "volume_per_cation_site_A3": 32.51, "by_element": {"Hf": {"coordination": 6.3, "bond_A": 2.128, "bader_charge_e": 2.72}, "O": {"coordination": 3.1, "bond_A": 2.116, "bader_charge_e": -1.36}}, "mean_anion_shifts_from_fluorite_A": {"tetragonal_along_a": 0.371, "polar_along_c": 0.607, "antipolar_along_c": 0.607}, "mean_stress_in_the_plane_GPa": 4.8}, "gap_eV": {"r²SCAN+rVV10": 4.8, "HSE06": 5.97}}}}, "easiest_uniform_route": {"r²SCAN+rVV10": "by the tetragonal structure or with the layers changing roles (within 2 meV)", "r²SCAN": "by the tetragonal structure or with the layers changing roles (within 2 meV)", "PBEsol": "by the tetragonal structure or with the layers changing roles (within 2 meV)", "LDA": "by the tetragonal structure or with the layers changing roles (within 2 meV)", "HSE06": "by the tetragonal structure or with the layers changing roles (within 2 meV)", "RPA@r²SCAN": "by the tetragonal structure"}, "lowest_free_path_found": {"search": "PET-MAD relaxed 14 paths, towards 3 reversed states. The one that was kept, by its r²SCAN+rVV10 top, began as the route across the cation planes, taken by single rows of oxygen. It has 8 high summits in PET-MAD, of which r²SCAN+rVV10 refined 2.", "barrier_meV_per_formula_unit": {"r²SCAN+rVV10": 40.4, "r²SCAN": 41.4, "PBEsol": 36.7, "LDA": 37.9, "HSE06": 43.4}, "PET-MAD": {"deepest_well_on_the_way_under_both_polar_states_meV_per_formula_unit": 7}, "r²SCAN+rVV10": {"barrier_eV_per_cell": 1.29, "barrier_over_the_lowest_uniform_one": 0.46, "rows_of_oxygen_at_the_top": {"under a fifth of the way": 4, "on their way": 4, "over four fifths of the way": 0}}, "top": {"r²SCAN+rVV10": {"a_b_c_A": [5.283, 5.069, 5.022], "angles_deg": [87.2, 90.0, 90.0], "volume_per_cation_site_A3": 33.58, "by_element": {"Hf": {"coordination": 6.7, "bond_A": 2.139, "bader_charge_e": 2.73}, "O": {"coordination": 3.4, "bond_A": 2.136, "bader_charge_e": -1.36}}, "mean_anion_shifts_from_fluorite_A": {"tetragonal_along_a": 0.347, "polar_along_c": 0.406, "antipolar_along_c": 0.406}, "mean_stress_in_the_plane_GPa": 5.4}, "gap_eV": {"r²SCAN+rVV10": 5.02, "HSE06": 6.16}}}, "changes": {"from": "HfO2, as a (001) film at 0% biaxial strain", "the barrier to uniform reversal by the tetragonal structure, in meV per formula unit": {"r²SCAN+rVV10": -1.6, "r²SCAN": -2.1, "PBEsol": -0.5, "LDA": 1.3, "HSE06": 0.0, "RPA@r²SCAN": 1.8, "methods_agree_on_the_sign": "too close to tell"}, "the barrier to uniform reversal with the layers changing roles, in meV per formula unit": {"r²SCAN+rVV10": 0.0, "r²SCAN": -2.1, "PBEsol": -0.5, "LDA": 1.3, "HSE06": 2.1, "RPA@r²SCAN": 5.0, "methods_agree_on_the_sign": "no"}, "the barrier to uniform reversal across the cation planes, in meV per formula unit": {"r²SCAN+rVV10": -0.3, "r²SCAN": 2.6, "PBEsol": -0.9, "LDA": -5.2, "HSE06": 3.0, "RPA@r²SCAN": -3.6, "methods_agree_on_the_sign": "no"}, "the barrier on the lowest free path found, in meV per formula unit": {"r²SCAN+rVV10": 2.2, "r²SCAN": 2.9, "PBEsol": 1.9, "LDA": 0.9, "HSE06": 2.7, "methods_agree_on_the_sign": "too close to tell"}, "the polarisation that reverses by the tetragonal structure, in μC/cm²": {"r²SCAN+rVV10": -3.5, "r²SCAN": -3.7, "PBEsol": -3.3, "LDA": -2.9, "methods_agree_on_the_sign": "yes"}, "the polarisation that reverses across the cation planes, in μC/cm²": {"r²SCAN+rVV10": 1.1, "r²SCAN": 1.3, "PBEsol": 1.0, "LDA": 0.5, "methods_agree_on_the_sign": "yes"}}, "r²SCAN+rVV10_structure_at_the_top_by_the_tetragonal_structure": {"cell_A": [[10.566, 0.0, 0.0], [0.0, 10.138, 0.0], [-0.011, -0.003, 10.06]], "fractional_positions": {"Hf": "0.9967 0.0010 0.0222; 0.9968 0.0010 0.5222; 0.0033 0.2493 0.2722; 0.0033 0.2493 0.7722; 0.9967 0.5010 0.0222; 0.9967 0.5010 0.5222; 0.0033 0.7493 0.2722; 0.0033 0.7493 0.7722; 0.2533 0.0007 0.2723; 0.2533 0.0007 0.7723; 0.2467 0.2491 0.0223; 0.2467 0.2491 0.5223; 0.2533 0.5007 0.2723; 0.2533 0.5007 0.7723; 0.2467 0.7491 0.0223; 0.2467 0.7491 0.5223; 0.4967 0.0012 0.0222; 0.4967 0.0012 0.5222; 0.5033 0.2496 0.2721; 0.5033 0.2496 0.7721; 0.4967 0.5012 0.0222; 0.4967 0.5012 0.5222; 0.5033 0.7496 0.2721; 0.5033 0.7496 0.7721; 0.7533 0.0008 0.2721; 0.7533 0.0008 0.7720; 0.7467 0.2491 0.0221; 0.7467 0.2491 0.5221; 0.7533 0.5008 0.2721; 0.7533 0.5008 0.7720; 0.7467 0.7492 0.0221; 0.7467 0.7492 0.5221", "O": "0.1524 0.1215 0.1459; 0.0975 0.1215 0.3958; 0.1524 0.1215 0.6459; 0.0975 0.1215 0.8958; 0.0937 0.3690 0.1372; 0.1564 0.3689 0.3873; 0.0937 0.3690 0.6372; 0.1564 0.3689 0.8873; 0.1524 0.6215 0.1459; 0.0975 0.6215 0.3958; 0.1524 0.6215 0.6459; 0.0975 0.6215 0.8958; 0.0937 0.8690 0.1373; 0.1564 0.8690 0.3874; 0.0937 0.8690 0.6373; 0.1564 0.8689 0.8873; 0.4023 0.1282 0.1463; 0.3475 0.1282 0.3964; 0.4023 0.1282 0.6463; 0.3475 0.1282 0.8964; 0.3438 0.3806 0.1378; 0.4063 0.3808 0.3877; 0.3438 0.3806 0.6378; 0.4063 0.3808 0.8877; 0.4023 0.6282 0.1463; 0.3475 0.6282 0.3964; 0.4023 0.6282 0.6463; 0.3475 0.6282 0.8964; 0.3438 0.8806 0.1378; 0.4063 0.8808 0.3877; 0.3438 0.8806 0.6378; 0.4063 0.8808 0.8877; 0.6524 0.1215 0.1456; 0.5975 0.1215 0.3956; 0.6524 0.1215 0.6456; 0.5975 0.1215 0.8956; 0.5937 0.3689 0.1370; 0.6565 0.3689 0.3869; 0.5937 0.3689 0.6370; 0.6565 0.3689 0.8870; 0.6524 0.6215 0.1455; 0.5975 0.6215 0.3956; 0.6524 0.6215 0.6455; 0.5975 0.6215 0.8956; 0.5937 0.8689 0.1369; 0.6565 0.8689 0.3869; 0.5937 0.8689 0.6369; 0.6565 0.8689 0.8869; 0.9023 0.1286 0.1458; 0.8475 0.1286 0.3957; 0.9023 0.1286 0.6458; 0.8475 0.1286 0.8957; 0.8437 0.3811 0.1372; 0.9064 0.3812 0.3872; 0.8437 0.3811 0.6372; 0.9064 0.3812 0.8872; 0.9023 0.6286 0.1458; 0.8475 0.6286 0.3957; 0.9023 0.6286 0.6458; 0.8475 0.6286 0.8957; 0.8437 0.8811 0.1372; 0.9064 0.8812 0.3872; 0.8437 0.8811 0.6372; 0.9064 0.8812 0.8872"}}, "notes_on_the_results": {"doubts": ["In r²SCAN+rVV10 the band with the layers changing roles turns sharply at its highest image, which thus wasn't climbing when the band ended. So that barrier is only that image's height, and may be no saddle's."]}, "run_times": ["tighter r²SCAN+rVV10 relaxations of the phases in our DFT code, 7 runs (96 atoms): 50 to 141 s each on 8 vCPUs (AMD EPYC, Intel Xeon).", "one route's r²SCAN+rVV10 relaxations and elastic bands in our DFT code, with starts and steps from PET-MAD, 3 runs (96 atoms): 784 to 969 s each on 4 vCPUs (AMD EPYC).", "a search for paths with PET-MAD, and its r²SCAN+rVV10 saddles in our DFT code (96 atoms): 1,169 s on 8 vCPUs (AMD EPYC).", "a search for paths with PET-MAD, and its r²SCAN+rVV10 saddles in our DFT code (96 atoms): 1,609 s on 16 vCPUs (AMD EPYC).", "r²SCAN+rVV10 single points in our DFT code, with a search for lower electronic states and Bader charges (96 atoms): 1,449 s on 8 vCPUs (AMD EPYC).", "the phases, bands and saddle relaxed again in r²SCAN, in our DFT code, with steps from PET-MAD (96 atoms): 3,337 s on 4 vCPUs (AMD EPYC).", "tighter r²SCAN relaxations of the phases in our DFT code (96 atoms): 299 s on 8 vCPUs (AMD EPYC).", "r²SCAN single points in our DFT code, with a search for lower electronic states (96 atoms): 708 s on 8 vCPUs (AMD EPYC).", "the phases, bands and saddle relaxed again in PBEsol, in our DFT code, with steps from PET-MAD (96 atoms): 1,823 s on 4 vCPUs (AMD EPYC).", "tighter PBEsol relaxations of the phases in our DFT code (96 atoms): 210 s on 8 vCPUs (AMD EPYC).", "PBEsol single points in our DFT code, with a search for lower electronic states (96 atoms): 170 s on 8 vCPUs (AMD EPYC).", "the phases, bands and saddle relaxed again in LDA, in our DFT code, with steps from PET-MAD (96 atoms): 2,768 s on 4 vCPUs (AMD EPYC).", "tighter LDA relaxations of the phases in our DFT code (96 atoms): 196 s on 8 vCPUs (AMD EPYC).", "LDA single points in our DFT code, with a search for lower electronic states (96 atoms): 151 s on 8 vCPUs (AMD EPYC).", "HSE06 single points in our DFT code, with a search for lower electronic states (96 atoms): 84 s on one H200.", "single point with r²SCAN, then the RPA, in our DFT code, 8 runs (12 atoms): 15 to 25 s each on one H200.", "r²SCAN+rVV10 single points in our DFT code, with a search for lower electronic states and Berry phases (96 atoms): 2,442 s on 8 vCPUs (AMD EPYC).", "r²SCAN single points in our DFT code, with a search for lower electronic states and Berry phases (96 atoms): 1,493 s on 8 vCPUs (AMD EPYC).", "PBEsol single points in our DFT code, with a search for lower electronic states and Berry phases (96 atoms): 405 s on 8 vCPUs (AMD EPYC).", "LDA single points in our DFT code, with a search for lower electronic states and Berry phases (96 atoms): 393 s on 8 vCPUs (AMD EPYC)."]}